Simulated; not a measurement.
{"material": "BiTeI on HfNCl", "family": "stacked monolayers of unlike semiconductors", "design": {"first": "HfNCl", "second": "BiTeI"}, "what": "The band offsets of one monolayer on another. The barrier for an electron is the second sheet's conduction edge less the first's, and for a hole the first's valence edge less the second's. Where a sheet's two faces are of different elements, the one named last faces the other sheet. A polar sheet's free structure may be given either way up. No sheet's stability was tested. Structures are Cartesian, in Å.", "method": "The programs are VASP 6.6.1 (our patched build r9) and our DFT code, both without spin polarisation. Each free sheet is relaxed in r²SCAN+rVV10 in VASP, within its structure type, after a rough relaxation in PBEsol. Its band edges against the vacuum are from HSE06 in VASP, plus a shift by spin–orbit coupling. Its r²SCAN edges, which are given for comparison, are also VASP's, without the coupling. For HfNCl, the spin–orbit shift is from r²SCAN in VASP. For BiTeI, the spin–orbit shift is the difference between HSE06's bands with and without the coupling, in our DFT code. That sheet's bands are then interpolated onto a finer k-mesh, with the help of r²SCAN's bands with the coupling, also from our DFT code. The rise in the vacuum level across BiTeI is from HSE06 in VASP, plus what the coupling adds to it in our DFT code's HSE06. A slightly strained common cell gives the spacing, the binding and the dipole that joining makes, which is added to the offsets. The stack is relaxed in r²SCAN+rVV10 in VASP, with no dipole correction, and then in our DFT code, with a dipole correction, to forces of 0.03 eV/Å. Its binding and dipole are from single points in r²SCAN+rVV10 in our DFT code, with a dipole correction and without spin–orbit coupling. The common cell stands for a twisted or incommensurate stack, on which the spacing and binding depend. The sheets' mixing of states and screening of each other are left out, as are excitons, and an alloy is one ordered cell. The check against measurements used only VASP, with spin–orbit shifts from r²SCAN, so the steps in our DFT code are untested against measurement.", "check_against_measurements": {"summary": "No barrier for electrons was scored against a measurement in this family. Five between dichalcogenides of Mo, W or Pt were missed by 0.07 eV on average (Baranowski 2017, Li 2021, Catanzaro 2023, Zhao 2024, Zhang 2025). The one that was found for another sheet, from MoS₂ into BN, is converted from two measurements for holes that disagree (Xing 2020, Huberich 2026), and the calculation is 1.3 eV under their mean. The barrier for holes failed its check, mostly through doubtful measurements that it missed by up to 2.8 eV, as from WSe₂ into SnS₂ (Zribi 2019). It was 0.4 to 0.5 eV too small into BN from three dichalcogenides (Ulstrup 2019, Sushko 2020, Magorrian 2022), and 0.4 too large from MoSe₂ into PbI₂ (Xiao 2020). From WS₂ into GaS it is 0.97 eV, against 0.58 for stoichiometric GaS and 0.92 for a sulphur-poor film (Lu 2021). The least change below is a guess from those misses. No binding energy was checked.", "properties": {"barrier for electrons": {"bar": "unchecked", "least_change_taken_as_resolved": "0.6 eV"}}, "failed": {"barrier for holes": "an error in a change of 1.12 eV, against a bar of 0.35 and 1.07 for predicting no change, mostly through three doubtful measurements among nine"}}, "first": {"name": "HfNCl", "formula": "HfNCl", "structure_type": "like β-ZrNCl", "edges_against_the_facing_vacuum_eV": {"r2SCAN": {"valence": -6.909, "conduction": -4.247}, "HSE06": {"valence": -7.413, "conduction": -4.01}, "HSE06_with_spin_orbit_shift": {"valence": -7.421, "conduction": -4.048}}, "edges_in_this_cell's_zone": ["0.06 Å⁻¹ from Γ", "K"], "gap_eV": 3.373, "least_direct_gap_eV": 3.602, "vacuum_rise_from_far_to_facing_side_eV": -0.0, "before_relaxing": {"symbols": ["Cl", "Hf", "N", "N", "Hf", "Cl"], "cell": [[3.62, 0.0, 0.0], [-1.81, 3.135012, 0.0], [0.0, 0.0, 20.081532]], "positions": [[1.81, 1.045004, 7.0], [0.0, 0.0, 8.740766], [-0.0, 2.090008, 9.190766], [0.0, 0.0, 10.890766], [-0.0, 2.090008, 11.340766], [1.81, 1.045004, 13.081532]]}, "relaxed": {"symbols": ["Cl", "Hf", "N", "N", "Hf", "Cl"], "cell": [[3.563949, 0.0, 0.0], [-1.781974, 3.08647, 0.0], [0.0, 0.0, 20.210818]], "positions": [[1.781974, 1.028823, 7.0], [0.0, -0.0, 8.801975], [0.0, 2.057647, 9.250031], [0.0, -0.0, 10.960787], [0.0, 2.057647, 11.408844], [1.781974, 1.028823, 13.210818]]}}, "second": {"name": "BiTeI", "formula": "BiTeI", "structure_type": "octahedra, like CdI₂", "edges_against_the_facing_vacuum_eV": {"r2SCAN": {"valence": -6.195, "conduction": -4.311}, "HSE06": {"valence": -6.44, "conduction": -4.316}, "HSE06_with_spin_orbit_shift": {"valence": -6.296, "conduction": -5.323}}, "edges_in_this_cell's_zone": ["0.24 Å⁻¹ from Γ", "0.07 Å⁻¹ from Γ"], "gap_eV": 0.974, "least_direct_gap_eV": 1.144, "vacuum_rise_from_far_to_facing_side_eV": 0.572, "before_relaxing": {"symbols": ["I", "Bi", "Te"], "cell": [[4.3043, 0.0, 0.0], [-2.15215, 3.727633, 0.0], [0.0, 0.0, 17.378938]], "positions": [[0.0, 2.485089, 7.0], [0.0, 0.0, 8.698362], [2.15215, 1.242544, 10.378938]]}, "relaxed": {"symbols": ["I", "Bi", "Te"], "cell": [[4.355657, 0.0, 0.0], [-2.177829, 3.77211, 0.0], [0.0, 0.0, 17.788384]], "positions": [[-0.0, 2.51474, 7.0], [-0.0, 0.0, 9.077752], [2.177829, 1.25737, 10.788384]]}}, "alignment": "type I, with both carriers lowest in BiTeI", "barriers_from_first_into_second_eV": {"electron": -1.221, "hole": -1.178}, "stack": {"principal_strains": [[0.0085, 0.0085], [-0.0083, -0.0083]], "spacing_A": 3.502, "rigid_binding_meV_per_A2": 11.01, "rise_of_second_sheet_by_the_dipole_eV": 0.053, "before_relaxing": {"symbols": ["Cl", "Hf", "N", "N", "Hf", "Cl", "Cl", "Hf", "N", "N", "Hf", "Cl", "Cl", "Hf", "N", "N", "Hf", "Cl", "Cl", "Hf", "N", "N", "Hf", "Cl", "Cl", "Hf", "N", "N", "Hf", "Cl", "Cl", "Hf", "N", "N", "Hf", "Cl", "Cl", "Hf", "N", "N", "Hf", "Cl", "Cl", "Hf", "N", "N", "Hf", "Cl", "Cl", "Hf", "N", "N", "Hf", "Cl", "Cl", "Hf", "N", "N", "Hf", "Cl", "Cl", "Hf", "N", "N", "Hf", "Cl", "Cl", "Hf", "N", "N", "Hf", "Cl", "Cl", "Hf", "N", "N", "Hf", "Cl", "I", "Bi", "Te", "I", "Bi", "Te", "I", "Bi", "Te", "I", "Bi", "Te", "I", "Bi", "Te", "I", "Bi", "Te", "I", "Bi", "Te", "I", "Bi", "Te", "I", "Bi", "Te"], "cell": [[12.95894, 0.0, 0.0], [-6.479469, 11.222771, 0.0], [0.0, 0.0, 27.473202]], "positions": [[-3.488945, 8.345138, 7.0], [-2.990524, 10.359481, 8.801975], [-1.495261, 8.920664, 9.250031], [-2.990524, 10.359481, 10.960787], [-1.495261, 8.920664, 11.408844], [-3.488945, 8.345138, 13.210818], [1e-06, 7.481848, 7.0], [0.498421, 9.496191, 8.801975], [1.993684, 8.057374, 9.250031], [0.498421, 9.496191, 10.960787], [1.993684, 8.057374, 11.408844], [1e-06, 7.481848, 13.210818], [3.488946, 6.618558, 7.0], [3.987367, 8.632901, 8.801975], [5.482629, 7.194084, 9.250031], [3.987367, 8.632901, 10.960787], [5.482629, 7.194084, 11.408844], [3.488946, 6.618558, 13.210818], [6.977891, 5.755268, 7.0], [7.476312, 7.769611, 8.801975], [8.971575, 6.330794, 9.250031], [7.476312, 7.769611, 10.960787], [8.971575, 6.330794, 11.408844], [6.977891, 5.755268, 13.210818], [-2.492103, 4.891978, 7.0], [-1.993683, 6.906321, 8.801975], [-0.49842, 5.467504, 9.250031], [-1.993683, 6.906321, 10.960787], [-0.49842, 5.467504, 11.408844], [-2.492103, 4.891978, 13.210818], [0.996842, 4.028688, 7.0], [1.495263, 6.043031, 8.801975], [2.990525, 4.604214, 9.250031], [1.495263, 6.043031, 10.960787], [2.990525, 4.604214, 11.408844], [0.996842, 4.028688, 13.210818], [4.485787, 3.165398, 7.0], [4.984208, 5.179741, 8.801975], [6.479471, 3.740924, 9.250031], [4.984208, 5.179741, 10.960787], [6.479471, 3.740924, 11.408844], [4.485787, 3.165398, 13.210818], [7.974733, 2.302108, 7.0], [8.473153, 4.31645, 8.801975], [9.968416, 2.877634, 9.250031], [8.473153, 4.31645, 10.960787], [9.968416, 2.877634, 11.408844], [7.974733, 2.302108, 13.210818], [11.463678, 1.438818, 7.0], [-0.996841, 3.45316, 8.801975], [0.498421, 2.014344, 9.250031], [-0.996841, 3.45316, 10.960787], [0.498421, 2.014344, 11.408844], [11.463678, 1.438818, 13.210818], [1.993683, 0.575527, 7.0], [2.492104, 2.58987, 8.801975], [3.987367, 1.151053, 9.250031], [2.492104, 2.58987, 10.960787], [3.987367, 1.151053, 11.408844], [1.993683, 0.575527, 13.210818], [-0.996841, 10.935009, 7.0], [5.981049, 1.72658, 8.801975], [7.476312, 0.287763, 9.250031], [5.981049, 1.72658, 10.960787], [7.476312, 0.287763, 11.408844], [-0.996841, 10.935009, 13.210818], [2.492105, 10.071718, 7.0], [9.469995, 0.86329, 8.801975], [4.485788, 10.647244, 9.250031], [9.469995, 0.86329, 10.960787], [4.485788, 10.647244, 11.408844], [2.492105, 10.071718, 13.210818], [5.98105, 9.208428, 7.0], [0.0, 0.0, 8.801975], [-4.984207, 9.783954, 9.250031], [0.0, 0.0, 10.960787], [-4.984207, 9.783954, 11.408844], [5.98105, 9.208428, 13.210818], [-1.849823, 6.404873, 16.684818], [-4.009646, 7.651847, 18.76257], [8.949293, 5.157898, 20.473202], [2.469823, 6.404873, 16.684818], [0.31, 7.651847, 18.76257], [0.31, 5.157898, 20.473202], [6.78947, 6.404873, 16.684818], [4.629647, 7.651847, 18.76257], [4.629647, 5.157898, 20.473202], [0.31, 2.663949, 16.684818], [-1.849823, 3.910924, 18.76257], [11.109116, 1.416974, 20.473202], [4.629647, 2.663949, 16.684818], [2.469823, 3.910924, 18.76257], [2.469823, 1.416974, 20.473202], [8.949293, 2.663949, 16.684818], [6.78947, 3.910924, 18.76257], [6.78947, 1.416974, 20.473202], [-4.009646, 10.145796, 16.684818], [0.31, 0.17, 18.76257], [6.78947, 8.898821, 20.473202], [0.31, 10.145796, 16.684818], [4.629647, 0.17, 18.76257], [-1.849823, 8.898821, 20.473202], [4.629647, 10.145796, 16.684818], [8.949293, 0.17, 18.76257], [2.469823, 8.898821, 20.473202]]}, "relaxed": {"symbols": ["Cl", "Hf", "N", "N", "Hf", "Cl", "Cl", "Hf", "N", "N", "Hf", "Cl", "Cl", "Hf", "N", "N", "Hf", "Cl", "Cl", "Hf", "N", "N", "Hf", "Cl", "Cl", "Hf", "N", "N", "Hf", "Cl", "Cl", "Hf", "N", "N", "Hf", "Cl", "Cl", "Hf", "N", "N", "Hf", "Cl", "Cl", "Hf", "N", "N", "Hf", "Cl", "Cl", "Hf", "N", "N", "Hf", "Cl", "Cl", "Hf", "N", "N", "Hf", "Cl", "Cl", "Hf", "N", "N", "Hf", "Cl", "Cl", "Hf", "N", "N", "Hf", "Cl", "Cl", "Hf", "N", "N", "Hf", "Cl", "I", "Bi", "Te", "I", "Bi", "Te", "I", "Bi", "Te", "I", "Bi", "Te", "I", "Bi", "Te", "I", "Bi", "Te", "I", "Bi", "Te", "I", "Bi", "Te", "I", "Bi", "Te"], "cell": [[12.95894, 0.0, 0.0], [-6.479469, 11.222771, 0.0], [0.0, 0.0, 27.520264]], "positions": [[-3.513898, 8.361776, 7.015712], [-3.018931, 10.372948, 8.811047], [-1.523041, 8.935306, 9.252066], [-3.019761, 10.373394, 10.955618], [-1.52344, 8.935283, 11.396098], [-3.517451, 8.349436, 13.18956], [-0.028718, 7.498361, 7.017787], [0.470107, 9.511456, 8.812581], [1.966384, 8.075365, 9.248043], [0.469897, 9.512087, 10.957418], [1.968265, 8.074575, 11.391096], [-0.02084, 7.49825, 13.194734], [3.45856, 6.63714, 7.011933], [3.960037, 8.651439, 8.807295], [5.456381, 7.212092, 9.239478], [3.96204, 8.651092, 10.949975], [5.457376, 7.208794, 11.379599], [3.481276, 6.636152, 13.166992], [6.95369, 5.772196, 7.010105], [7.451464, 7.785865, 8.805848], [8.947011, 6.344879, 9.24444], [7.452351, 7.783708, 10.947461], [8.944966, 6.342519, 11.386034], [6.950519, 5.755421, 13.15748], [-2.516547, 4.906595, 7.014874], [-2.018913, 6.921233, 8.811924], [-0.524981, 5.481994, 9.249395], [-2.018913, 6.919915, 10.956498], [-0.523884, 5.482389, 11.393354], [-2.527669, 4.894948, 13.185956], [0.965377, 4.043598, 7.013767], [1.466469, 6.060598, 8.808302], [2.961057, 4.620136, 9.23989], [1.468414, 6.061894, 10.950912], [2.964265, 4.621551, 11.379761], [0.976192, 4.056652, 13.1833], [4.455602, 3.177968, 7.010182], [4.956457, 5.196008, 8.79937], [6.452748, 3.754394, 9.236594], [4.957362, 5.196253, 10.936677], [6.450826, 3.755444, 11.37509], [4.453527, 3.195844, 13.15804], [7.950549, 2.313087, 7.012303], [8.44896, 4.329675, 8.80389], [9.943551, 2.890478, 9.24607], [8.447479, 4.327913, 10.944154], [9.940749, 2.891375, 11.389775], [7.928394, 2.314024, 13.172033], [11.436715, 1.452999, 7.014769], [-1.023422, 3.467565, 8.810189], [0.469401, 2.028533, 9.247603], [-1.023673, 3.467677, 10.954972], [0.470953, 2.030001, 11.392657], [11.432241, 1.452601, 13.195186], [1.964088, 0.58972, 7.01429], [2.461571, 2.604097, 8.805703], [3.956704, 1.164461, 9.244354], [2.461536, 2.606358, 10.947436], [3.957101, 1.167351, 11.386283], [1.964601, 0.602248, 13.188918], [-1.024473, 10.946773, 7.01592], [5.952219, 1.738713, 8.804396], [7.448984, 0.30198, 9.24721], [5.949988, 1.739837, 10.944746], [7.446739, 0.303903, 11.390077], [-1.035641, 10.960594, 13.187167], [2.464874, 10.087431, 7.015536], [9.443451, 0.877384, 8.809565], [4.459311, 10.664165, 9.248148], [9.442188, 0.877096, 10.95376], [4.458999, 10.662819, 11.393336], [2.467942, 10.086466, 13.191445], [5.954743, 9.227661, 7.013286], [-0.027665, 0.015488, 8.810239], [-5.012111, 9.799667, 9.247896], [-0.027242, 0.015426, 10.955528], [-5.011974, 9.79763, 11.392135], [5.966189, 9.213386, 13.183334], [-1.771192, 6.374596, 16.672403], [-3.926587, 7.614018, 18.778047], [9.040119, 5.116125, 20.500113], [2.52604, 6.348228, 16.694349], [0.384635, 7.609622, 18.777446], [0.394655, 5.114167, 20.501685], [6.860309, 6.381181, 16.70811], [4.69965, 7.613197, 18.779427], [4.705877, 5.114659, 20.498698], [0.390547, 2.607315, 16.669612], [-1.764278, 3.872158, 18.766127], [11.191193, 1.37569, 20.485483], [4.724082, 2.602825, 16.706703], [2.545688, 3.860497, 18.77771], [2.545396, 1.360628, 20.49456], [9.047268, 2.635044, 16.684641], [6.874632, 3.86942, 18.785157], [6.86884, 1.372562, 20.499244], [-3.927304, 10.100842, 16.670879], [0.387999, 0.122813, 18.759727], [6.863031, 8.856079, 20.496505], [0.395632, 10.094687, 16.670918], [4.711731, 0.1172, 18.776422], [-1.771462, 8.852296, 20.511595], [4.693289, 10.105938, 16.670524], [9.027036, 0.127032, 18.765339], [2.54106, 8.866216, 20.502066]]}}, "run_times": ["HSE06 bands of a free sheet in our DFT code, on 12×12 k-points (3 atoms): 35 s on 16 vCPUs (Intel Xeon).", "HSE06 bands of a free sheet with spin–orbit coupling in our DFT code, on 12×12 k-points (3 atoms): 598 s on 16 vCPUs (Intel Xeon).", "r²SCAN bands of a free sheet with spin–orbit coupling in our DFT code, on 24×24 k-points (3 atoms): 79 s on 16 vCPUs (Intel Xeon).", "relaxation in r²SCAN+rVV10, in our DFT code (105 atoms): 107 s on 16 vCPUs (AMD EPYC).", "single point in r²SCAN+rVV10, in our DFT code, 2 runs (78 to 105 atoms): 43 to 61 s each on 16 vCPUs (AMD EPYC).", "single point in r²SCAN+rVV10, in our DFT code (27 atoms): 61 s on 8 vCPUs (Intel Xeon)."]}